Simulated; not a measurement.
{"formula": "NiPd3Sb2", "space_group": "Ibam", "property": "band gap", "method": {"name": "HSE06, without phonons or spin–orbit coupling", "program": "dft", "known_error": "In our tests HSE06 closed several narrow gaps, of up to 0.3 eV, and an optical one of 0.75 eV. A zero can also be false where the real crystal has a lower symmetry."}, "structure": {"cell": {"a": 5.771, "b": 12.677, "c": 5.652}, "sites": [["Ni", "4a", 0, 0, 0.25], ["Pd", "4b", 0.5, 0, 0.25], ["Pd", "8j", 0.2368, 0.1555, 0], ["Sb", "8j", 0.2338, 0.8648, 0]], "relaxed_in": "r²SCAN", "starting_structure": "a calculated one from the Alexandria database"}, "values": {"band_gap_eV": 0.0, "band_gap_with_spin_orbit_eV": null}, "ground_state": {"method": "r²SCAN", "program": "dft", "energy_above_hull_meV_per_atom": 64, "band_gap_eV": 0.0, "band_gap_with_spin_orbit_eV": 0.0, "magnetic_order": "none"}, "notes_on_the_results": {"notes": ["HSE06 with spin–orbit coupling wasn't run, since so plain a metal would have no gap with it either."]}, "run_times": {"this_property": ["HSE06 single point with band energies (12 atoms, 75 k-points, bands at 8 k-points): 42 s on 16 vCPUs (Intel Xeon)."]}}